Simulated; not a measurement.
{"formula": "ErCoC2", "space_group": "Amm2", "property": "phonon spectrum", "method": {"name": "harmonic phonons by finite displacements in r²SCAN", "program": "Our DFT code for the forces and phonopy 4.13 for the interpolation, with our own scripts for the force constants and sums", "known_error": "In our tests on crystals that r²SCAN makes metals without moments, the entropy at 298 K was typically 2% from the measured one and at worst 13% too low (13 crystals), the highest optical frequency at Γ, without any longitudinal shift, typically 4% and at worst 14% (14), and the zone's boundary wasn't tested."}, "notes": ["The force constants are from frozen waves at 12 distinct wavevectors, on a superlattice that is at least 11 Å across.", "The electrons are smeared by 0.15 eV, which weakens any anomaly that comes from the Fermi surface.", "The sums over the modes are given whether or not the crystal survives to each temperature, and leave out anharmonicity, thermal expansion and the electrons' part.", "The sums also lack the part of the 4f electrons that are held in the core.", "The k-points can move a metal's low modes far: in our tests a denser mesh raised one by half in one metal, and made a large imaginary one real in another.", "An instability that the Fermi surface causes between the calculated wavevectors could be missed, as could a weak one to a uniform strain.", "The Debye temperature is that of a Debye spectrum with the same mean frequency, and can lie far from the usual one, which rests on the sound waves.", "The dispersion's lines are in the reciprocal axes of the conventional cell, and run from Γ up to the wave that doubles the primitive cell. A point with * is interpolated, which is least sure for the lowest branches, and can make a real mode imaginary.", "Wavevectors q are in the reciprocal axes of the conventional cell.", "Our tests of these vibrations against measurement had no crystal with a partly filled 4f shell in the core.", "The remaining notes are on the crystal's structure and ground state.", "Er is calculated as trivalent, with its 4f electrons held in the core, so their moment and levels are left out. Its PAW file is pslibrary's, regenerated with an added f projector that was set by agreement with VASP."], "values": {"has_imaginary_modes": false, "highest_frequency_cm-1": 1332, "optical_frequencies_at_gamma_cm-1": [170, 172, 181, 436, 497, 529, 563, 646, 1330], "frequencies_at_zone_boundary_cm-1": {"q = (1/2, 1/2, 1/2)": [89, 110, 138, 182, 193, 314, 376, 496, 516, 569, 648, 1298], "q = (0, 1/2, 1/2)": [97, 101, 136, 165, 185, 306, 311, 500, 517, 562, 632, 1302], "q = (0, 0, 1)": [100, 118, 133, 183, 210, 302, 324, 442, 490, 588, 606, 1332], "q = (1/2, 0, 0)": [103, 112, 147, 160, 162, 189, 444, 523, 527, 569, 642, 1321], "q = (1/2, 0, 1)": [106, 126, 141, 169, 195, 307, 357, 425, 484, 585, 618, 1331]}, "dispersion_cm-1": {"(ζ, 0, 0)": {"ζ = 0": [0, 0, 0, 170, 172, 181, 436, 497, 529, 563, 646, 1330], "ζ = 1/8*": [35, 35, 59, 170, 175, 181, 437, 501, 530, 564, 647, 1328], "ζ = 1/4*": [68, 69, 105, 168, 177, 184, 439, 511, 531, 567, 648, 1325], "ζ = 3/8*": [94, 97, 136, 164, 168, 188, 442, 520, 529, 568, 644, 1322], "ζ = 1/2": [103, 112, 147, 160, 162, 189, 444, 523, 527, 569, 642, 1321]}, "(0, ζ, 0)": {"ζ = 0": [0, 0, 0, 170, 172, 181, 436, 497, 529, 563, 646, 1330], "ζ = 1/4*": [58, 65, 101, 164, 187, 225, 405, 490, 514, 568, 643, 1317], "ζ = 1/2": [93, 103, 124, 160, 233, 291, 347, 469, 488, 579, 631, 1303], "ζ = 3/4*": [99, 118, 128, 173, 249, 300, 322, 449, 482, 585, 613, 1318], "ζ = 1": [100, 118, 133, 183, 210, 302, 324, 442, 490, 588, 606, 1332]}, "(0, 0, ζ)": {"ζ = 0": [0, 0, 0, 170, 172, 181, 436, 497, 529, 563, 646, 1330], "ζ = 1/4*": [44, 54, 80, 170, 190, 191, 420, 496, 537, 551, 641, 1329], "ζ = 1/2": [79, 89, 117, 172, 208, 241, 381, 484, 526, 558, 627, 1328], "ζ = 3/4*": [96, 110, 130, 178, 213, 286, 341, 458, 502, 579, 612, 1330], "ζ = 1": [100, 118, 133, 183, 210, 302, 324, 442, 490, 588, 606, 1332]}}, "density_of_states": {"bin_width_cm-1": 100, "percent_of_modes": [7, 30, 10, 9, 11, 16, 8, 0, 0, 0, 0, 0, 0, 8]}, "mean_frequency_cm-1": 406, "mean_frequency_by_element_cm-1": {"Er": 117, "Co": 245, "C": 630}, "debye_temperature_of_the_mean_frequency_K": 778, "widest_gap_cm-1": 650, "branch_groups": [{"branches": 3, "range_cm-1": [0, 147], "kinetic_energy_percent": {"Er": 92}}, {"branches": 7, "range_cm-1": [160, 589], "kinetic_energy_percent": {"C": 57, "Co": 40}}, {"branches": 1, "range_cm-1": [606, 648], "kinetic_energy_percent": {"C": 97}}, {"branches": 1, "range_cm-1": [1298, 1332], "kinetic_energy_percent": {"C": 100}}], "zero_point_energy_meV_per_atom": 75.4, "vibrational_free_energy_meV_per_atom": {"50 K": 75, "100 K": 73, "200 K": 63, "298 K": 46, "600 K": -42, "1000 K": -212}, "vibrational_entropy_J_per_K_mol_atoms": {"50 K": 1.5, "100 K": 5.6, "200 K": 13.7, "298 K": 20.3, "600 K": 34.7, "1000 K": 46.5}, "isochoric_heat_capacity_J_per_K_mol_atoms": {"50 K": 3.6, "100 K": 8.6, "200 K": 14.8, "298 K": 18.3, "600 K": 22.4, "1000 K": 23.9}, "isochoric_specific_heat_at_298_K_J_per_g_K": 0.292, "mean_on_site_force_constant_N_per_m": {"Er": 149, "Co": 254, "C": 355}, "rms_displacement_along_one_axis_at_298_K_Å": {"Er": 0.063, "Co": 0.062, "C": 0.068}, "rms_displacement_along_one_axis_at_0_K_Å": {"Er": 0.03, "Co": 0.037, "C": 0.053}, "rms_displacement_by_axis_at_298_K_Å": {"Er": {"a": 0.062, "b": 0.064, "c": 0.064}, "Co": {"a": 0.074, "b": 0.053, "c": 0.056}, "C": {"a": 0.078, "b": 0.058, "c": 0.065}}}, "structure": {"cell": {"a": 3.499, "b": 4.456, "c": 5.933}, "sites": [["Er", "2a", 0, 0, 0], ["Co", "2b", 0.5, 0, 0.3842], ["C", "4e", 0.5, 0.1544, 0.693]], "relaxed_in": "r²SCAN", "starting_structure": "a calculated one from the Materials Project"}, "ground_state": {"method": "r²SCAN", "program": "our DFT code", "energy_above_hull_meV_per_atom": 0, "magnetic_order_without_4f_moments": "none"}, "notes_on_the_results": {"notes": ["The zone's boundary is listed only where a wave doubles the cell. The softest mode there has 77% of its kinetic energy on Er and 21% on Co. Er moves furthest."]}, "run_times": {"this_property": ["Our DFT code, r²SCAN single point (4 atoms, 3,360 k-points): 41 s on 4 vCPUs (Intel Xeon).", "Our DFT code, r²SCAN single point, 75 runs: from 8 s (4 atoms, 3,360 k-points) to 2.5 min (16 atoms, 840 k-points) on 16 vCPUs, summing to 73 min.", "phonopy, phonon spectrum and thermal properties from given force constants (4 atoms): 2 s on 4 vCPUs (Intel Xeon).", "phonopy, phonon density of states from given force constants (4 atoms): 2 s on 4 vCPUs (Intel Xeon).", "phonopy, phonon dispersion from given force constants (4 atoms): 2 s on 4 vCPUs (Intel Xeon).", "Together these used 19 vCPU-hours."]}}